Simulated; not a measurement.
{"formula": "BaDy2CuO5", "space_group": "Pnma", "property": "lattice thermal conductivity", "of": {"temperature_K": 600}, "method": {"name": "the phonons' Boltzmann equation with three-phonon, four-phonon and isotope scattering but none by spins, and wave-like tunnelling between branches, on forces from r²SCAN", "program": "Our DFT code, phono3py 4.13 and FourPhonon 1.3, with our own scripts for the force constants", "known_error": "In our test of r²SCAN near 300 K on 7 crystals with such strongly damped phonons, it was typically a factor of 1.4 from the measured value, and mostly too low. None of those was a metal or a magnet, or held hydrogen."}, "notes": ["The conductivity is a mean over directions, for the perfect lattice as it is at 0 K, whether or not that survives to this temperature.", "The force constants were fitted to the forces in 20 randomly displaced supercells, with Born charges found by perturbation theory in our DFT code with PBEsol+U, on the crystal as relaxed in that, with a U of 7 eV on Cu.", "The strongest bonds set the cubic forces' share, which says little of a loosely held atom.", "The carriers' medians are weighted by the heat that each mode carries, and that of the free path needn't be the product of the other two. These medians follow whichever modes still carry the heat, so more scattering can raise them.", "Branches are counted from the lowest at each wavevector.", "The phonons' mesh has 147 wavevectors, and a listed mode's share of the heat is that of all its equivalent wavevectors together. The modes nearest Γ also stand for the longer waves that the mesh misses, so their shares, and those of the lowest frequencies, depend on the mesh.", "Tunnelling between branches is in the conductivity, and is left out of the shares of the heat and of the medians.", "The 4f levels of Dy, which scatter phonons and hold heat in a real crystal, are left out.", "An element's sites are numbered in the order in which the structure lists them.", "The heat capacity and the diffusivity too are the vibrations' alone.", "Wavevectors q are in the reciprocal axes of the conventional cell.", "Our tests of these vibrations against measurement had no crystal with a partly filled 4f shell in the core.", "The remaining notes are on the crystal's structure and ground state.", "Dy is calculated as trivalent, with its 4f electrons held in the core, so their moment and levels are left out. Its PAW file is pslibrary's, regenerated with an added f projector that was set by agreement with VASP.", "r²SCAN can choose the wrong magnetic order, or give one to a crystal that really has none."], "caution": "Some of these results are doubtful; see the notes after them.", "values": {"conductivity_W_per_m_K": 2.3, "conductivity_by_axis_W_per_m_K": {"a": 2.3, "b": 2.6, "c": 2.0}, "isotopically_pure_conductivity_W_per_m_K": 2.3, "conductivity_in_100_nm_grains_W_per_m_K": 1.9, "conductivity_by_axis_within_one_100_nm_grain_W_per_m_K": {"a": 1.9, "b": 2.2, "c": 1.6}, "frequency_below_which_heat_is_carried_in_100_nm_grains_cm-1": {"50%": 56, "90%": 186}, "percent_of_heat_by_the_lowest_three_branches_in_100_nm_grains": 59, "lattice_thermal_diffusivity_mm2_per_s": 0.8, "isochoric_heat_capacity_MJ_per_m3_K": 2.9, "heat_carriers": {"median_free_path_nm": 25, "median_speed_km_per_s": 2.6, "median_lifetime_ps": 7.6, "percent_of_heat_capacity_that_carries_half_the_heat": 0.45}, "frequency_below_which_heat_is_carried_cm-1": {"50%": 50, "90%": 152}, "percent_of_heat_by_frequency_cm-1": {"0 to 50": 52, "50 to 100": 29, "100 to 150": 8, "150 to 200": 3, "200 to 250": 1, "250 to 300": 1, "over 300": 5}, "percent_of_heat_by_branch": {"1": 22, "2": 28, "3": 17, "4": 5, "5": 7, "6": 0, "7 to 108": 22}, "modes_that_carry_the_most_heat": [{"branch": 3, "at": "q = (0, 1/7, 0)", "equivalent_wavevectors": 2, "frequency_cm-1": 50, "speed_km_per_s": 5.6, "lifetime_ps": 13, "percent_of_heat": 5.2}, {"branch": 3, "at": "q = (0, 1/7, 1/7)", "equivalent_wavevectors": 4, "frequency_cm-1": 57, "speed_km_per_s": 5.0, "lifetime_ps": 7.7, "percent_of_heat": 4.0}, {"branch": 3, "at": "q = (0, 0, 1/7)", "equivalent_wavevectors": 2, "frequency_cm-1": 33, "speed_km_per_s": 4.8, "lifetime_ps": 17, "percent_of_heat": 3.5}, {"branch": 2, "at": "q = (1/3, 0, 0)", "equivalent_wavevectors": 2, "frequency_cm-1": 29, "speed_km_per_s": 3.0, "lifetime_ps": 24, "percent_of_heat": 3.4}, {"branch": 2, "at": "q = (1/3, 1/7, 1/7)", "equivalent_wavevectors": 8, "frequency_cm-1": 45, "speed_km_per_s": 2.8, "lifetime_ps": 10, "percent_of_heat": 3.3}, {"branch": 2, "at": "q = (0, 0, 1/7)", "equivalent_wavevectors": 2, "frequency_cm-1": 22, "speed_km_per_s": 3.2, "lifetime_ps": 31, "percent_of_heat": 3.0}, {"branch": 2, "at": "q = (1/3, 0, 1/7)", "equivalent_wavevectors": 4, "frequency_cm-1": 32, "speed_km_per_s": 2.8, "lifetime_ps": 16, "percent_of_heat": 2.8}, {"branch": 5, "at": "q = (1/3, 0, 1/7)", "equivalent_wavevectors": 4, "frequency_cm-1": 62, "speed_km_per_s": 4.1, "lifetime_ps": 7.0, "percent_of_heat": 2.7}], "heat_capacity_weighted_anharmonic_linewidth_percent_of_frequency": 5.0, "cubic_forces_at_classical_thermal_displacements_percent_of_harmonic": 21, "four_phonon_percent_of_heat_carrying_phonons_scattering": 10, "tunnelling_percent_of_conductivity": 26}, "structure": {"cell": {"a": 12.147, "b": 5.655, "c": 7.139}, "sites": [["Ba", "4c", 0.0949, 0.25, 0.0691], ["Dy", "4c", 0.2121, 0.25, 0.6148], ["Dy", "4c", 0.4257, 0.25, 0.8969], ["Cu", "4c", 0.3392, 0.25, 0.2837], ["O", "4c", 0.3998, 0.25, 0.5813], ["O", "8d", 0.0676, 0.5071, 0.6645], ["O", "8d", 0.2277, 0.0048, 0.3549]], "relaxed_in": "r²SCAN", "starting_structure": "a measured one from the Crystallography Open Database"}, "ground_state": {"method": "r²SCAN", "program": "our DFT code", "energy_above_hull_meV_per_atom": 0, "magnetic_order_without_4f_moments": "antiferromagnetic"}, "notes_on_the_results": {"notes": ["The forces are those of the antiferromagnetic state that was calculated, at 0 K. Its spins then have less symmetry than the crystal, so the fit averages the force constants over their domains, and misses the harmonic forces by 0.4%. Heat that the spins carry is left out, and so is their scattering of phonons. That scattering would lower the lattice's part, above all where the spins are disordered. In our test at 300 K, MnF₂, MnO and MnTe, and NiO and Fe₂O₃ with a U, came out at 0.7 to 1.4 times their measured conductivities, but Cr₂O₃ at 3.4 times.", "The conductivity would be 9% higher without four-phonon scattering, and unchanged in the relaxation-time approximation.", "Our own correction for the longest sound waves, which phono3py's mesh samples poorly, gives 14% of the conductivity.", "The grains' walls are taken to scatter every phonon. The conductivity in grains includes 0.61 W/(m K) of tunnelling, which was calculated again with the walls' scattering added to the modes' widths. The values by axis within one grain include tunnelling.", "Tunnelling isn't calculated again for the mean values without four-phonon scattering and with one isotope of each element, but is held at 0.61 W/(m K).", "By the fitted force constants, the lowest optical mode at Γ is 63 cm⁻¹, moving the atoms mostly along c, with 59% of its kinetic energy on Ba and 32% on Dy (27% on Dy1); and the lowest mode of the waves that double the cell, at q = (1/2, 0, 0), is 36 cm⁻¹, moving the atoms mostly along b, with 54% of its kinetic energy on Dy (28% on Dy1 and 26% on Dy2), 24% on Ba and 13% on O. Under 40 cm⁻¹ the fit can be off by tens of cm⁻¹, and can hide a weak instability. A mode can be low because its atoms are heavy, so these shares needn't show which atom is held most loosely.", "At 600 K its phonons are strongly damped. Heat then also shifts their frequencies, which is left out, and can change the value by a third or more.", "A separate calculation of its harmonic spectrum, by frozen waves, found no imaginary mode at its own wavevectors.", "The remaining notes are on the crystal's structure and ground state.", "Without a U, the gap in r²SCAN of a compound with moments on an open d shell can be several times too narrow."]}, "run_times": {"this_property": ["Drawing of randomly displaced supercells: 5 s on 4 vCPUs (AMD EPYC).", "Our DFT code, r²SCAN single point, 24 runs (spin-polarised): from 2.6 min (288 atoms, 2 k-points) to 14 min (360 atoms, 4 k-points) on 16 vCPUs (Intel Xeon), summing to 2.6 h.", "Our DFT code, PBEsol+U single point, 3 runs (72 atoms, spin-polarised): from 1.7 min (16 k-points) to 3.0 min (48 k-points) on 16 vCPUs (AMD EPYC), summing to 6.5 min.", "Our DFT code, PBEsol+U search for the lowest filling of the orbitals (72 atoms, 4 k-points, spin-polarised, light settings): 35 s on 4 vCPUs (AMD EPYC).", "Our DFT code, PBEsol+U relaxation (72 atoms, 16 k-points, spin-polarised, 8 steps): 10 min on 16 vCPUs (AMD EPYC).", "Our DFT code, PBEsol+U single point with band energies (72 atoms, 48 k-points, bands at 56 k-points, spin-polarised): 6.7 min on 32 vCPUs (AMD EPYC).", "Our DFT code, PBEsol+U single point with band energies, 2 runs (72 atoms, 48 k-points, spin-polarised): 4.5 min (bands at 24 k-points) and 9.2 min (bands at 31 k-points) on 16 vCPUs (AMD EPYC).", "Our DFT code, PBEsol+U DFPT permittivity and Born charges with their ground state (72 atoms, 16 k-points, 128-point k-mesh for the field's response in a reduced basis, spin-polarised): 52 min on 32 vCPUs (Intel Xeon).", "phono3py and FourPhonon, phonon Boltzmann transport with three-phonon scattering and randomly sampled four-phonon processes, after a fit of force constants to given forces (36 atoms, 147 three-phonon q-points): 7.0 min on 16 vCPUs (AMD EPYC).", "Together these used 83 vCPU-hours."]}}